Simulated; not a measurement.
{"formula": "Cu2GaF6", "space_group": "Pnnm", "property": "electronic permittivity and Born charges", "method": {"name": "HSE06 perturbation theory, with the ions held, on the structure from r²SCAN, in its magnetic order", "program": "dft", "known_error": "In our tests of HSE06 on 15 magnetic insulators, beside four in which it gave no value or didn't finish, the electronic permittivity was typically 6% from the measured one, and no crystal's mean error was much over 10%, except in two compounds of Eu, whose values were 20 and 51% too high."}, "notes": ["The indices and the reflectance, at normal incidence, hold well below the gap and above the vibrations, and the polarisability is by Clausius and Mossotti's relation. A single permittivity is a mean over directions, and the single index and the reflectance follow from the mean electronic permittivity. The principal indices are listed lowest first, and the birefringence is their spread.", "Tensors have x along a and y in the plane of a and b, and a Born tensor is that of the atom at its site's listed position, with a row for each direction of the field. An element's sites are numbered in the structure's order.", "The remaining notes are on the crystal's structure and ground state.", "r²SCAN can choose the wrong magnetic order, or give one to a crystal that really has none."], "caution": "Some of these results are doubtful; see the notes after them.", "values": {"electronic_permittivity": 5.25, "refractive_index": 2.29, "principal_refractive_indices": [1.532, 1.587, 3.3], "birefringence": 1.768, "reflectance_below_the_gap": 0.154, "electronic_polarisability_Å3_per_formula_unit": 15.9, "electronic_permittivity_tensor": [[2.35, 0, 0], [0, 2.52, 0], [0, 0, 10.9]], "born_charges_e": [{"site": "Cu", "mean": 1.58, "tensor": [[1.67, 0.07, 0], [0.06, 1.79, 0], [0, 0, 1.27]]}, {"site": "Ga", "mean": 3.65, "tensor": [[2.88, 0.34, 0], [-0.03, 3.36, 0], [0, 0, 4.71]]}, {"site": "F1", "mean": -0.04, "tensor": [[-0.75, 0.1, 0], [-0.02, -1.45, 0], [0, 0, 2.07]]}, {"site": "F2", "mean": -1.68, "tensor": [[-1.18, 0.11, -0.51], [0.07, -1.01, -0.13], [-2.6, 1.45, -2.85]]}]}, "structure": {"cell": {"a": 4.852, "b": 5.465, "c": 8.558}, "sites": [["Cu", "4e", 0, 0, 0.1898], ["Ga", "2c", 0, 0.5, 0], ["F", "4g", 0.1745, 0.1847, 0], ["F", "8h", 0.2326, 0.6299, 0.1565]], "relaxed_in": "r²SCAN", "starting_structure": "a calculated one from the Alexandria database"}, "ground_state": {"method": "r²SCAN", "program": "dft", "energy_above_hull_meV_per_atom": 73, "magnetic_order": "ferromagnetic", "kind_of_order_is_decided_in_this_method": false}, "notes_on_the_results": {"notes": ["Where the gap without exact exchange is narrow or closed, as it is here, HSE06's electronic permittivity can be far off.", "The structure's stability wasn't tested in HSE06. In PBEsol+U a vibration at Γ is imaginary, at 423i cm⁻¹.", "The remaining notes are on the crystal's structure and ground state.", "The magnetic order is undecided, since the lowest states are too close to rank with confidence.", "Without a U, the gap in r²SCAN of a compound with moments on an open d shell can be several times too narrow."]}, "run_times": {"this_property": ["HSE06 single point (18 atoms, 36 k-points, spin-polarised): 61 s on 16 vCPUs (Intel Xeon).", "HSE06 DFPT permittivity and Born charges with their ground state (18 atoms, 36 k-points, 384-point k-mesh for the field's response in a reduced basis, 18-point k-mesh for the exact exchange in that response, spin-polarised): 1.8 h on 32 vCPUs (Intel Xeon).", "Together these used 59 vCPU-hours."]}}